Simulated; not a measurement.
{"material": "amorphous Hf₀.₆Nb₀.₄O₂.₂ on monolayer MoS₂", "family": "amorphous insulators on monolayer channels", "design": {"channel": "MoS2", "host": "Hf", "guest": "Nb", "share": 0.4, "nitrogen": 0}, "what": "one periodic stack of amorphous Hf₀.₆Nb₀.₄O₂.₂ and monolayer MoS₂, with two interfaces", "formula": "Hf21Mo12Nb14H8O81S24", "method": "A stack is periodic, with one perfect trigonal prismatic sheet of 12 formula units between the two faces of a film of the insulator. The film was melted and quenched alone by the learned potential PET-MAD, with every mass set to 25 u, and four hydrogens on each face, which extra anions balance (two H₂O in an oxide). Restraints kept it within 21 Å, the anions apart, and each hydrogen on an anion near its face. That potential, with D3's dispersion, laid the sheet on the film and set the stack's height. Then r²SCAN+rVV10 relaxed its atoms for up to about eight steps at Γ, and r²SCAN at one other k-point lined up the sheet and the film's middle by the potentials at their atoms. The insulator's edges are medians over 6 cells of the glass alone, which PET-MAD quenched and r²SCAN relaxed. They are from PBE0 with 1/ε∞ of exact exchange, in one snapshot of PET-MAD's zero-point and 300 K vibrations. The sheet is cut from the 2H crystal, as r²SCAN+rVV10 relaxes that. Its edges are the free sheet's in HSE06, each moved as spin–orbit coupling moves r²SCAN's. The code is our DFT code, but for the crystal, the spin–orbit shifts and the glass's ε∞, which are VASP's.", "check_against_measurements": {"summary": "This method failed its check, against 20 barriers for holes by photoemission on MoS₂ and WS₂ of one or more layers. A change of insulator was 1.31 eV off (root mean square), where 0.5 was allowed and predicting no change gives 1.28. The values were 1.0 eV off, and the worst, one each of TiO₂ and ZnO, 2.5 eV. Three changes of channel on silica were 0.95 eV off, against 0.57. Six conduction edges by internal photoemission were from 0.4 eV too low to 1.4 eV too high. These figures are from before hydrogen was tethered to the anions in the melt. The channel's gap, which the barrier for electrons subtracts, is unchecked, as are the density, the permittivity and the bonds.", "properties": {}}, "caveats": ["The barriers rest on the dipoles of the film's faces, which the potential and the assumed amount of hydrogen set, and the standard errors leave that out. The potential feels no long-range field, and nothing keeps a film unpolarised. So a stack's barriers are for the film's middle, between faces whose own can differ by 2 eV. An insulator that is grown on a sheet may meet it quite differently, and its screening of the sheet's gap isn't included.", "A stack has a gap if r²SCAN gives it over 0.3 eV at its one k-point. The others are averaged in, and the mean is unsound if they are the majority.", "By our own rule, a cell is partly crystallised if its cations' strongest Bragg peak is over half a perfect crystal's. Glassy ones have 0.15 to 0.4 of it, and some lie between.", "The hybrid's gaps of these glasses can miss those of real films by about 2 eV either way. Silica's is 9.9 eV against a measured 8.9 (Afanas'ev and Stesmans, 2000).", "The quick quench leaves defects in some films, such as molecules of water, or silicon with under four anions."], "against_photoemission": "This very pair wasn't compared. In the check's Hf₀.₆₄Al₀.₃₆O₁.₈₂ on multilayer MoS₂, the barrier for holes is 0.34 eV below one group's measured value. In the check's HfO₂ on multilayer MoS₂, the barrier for holes is 0.19 eV above the median of 2 series of measurements (whose values span 0.2 eV). This design may miss by another amount.", "this_stack": {"electron_barrier_ev": 0.894, "hole_barrier_ev": 2.535, "r2scan_gap_at_one_k_point_ev": 1.78}, "mean_of_all_stacks": {"electron_barrier_ev": 1.162, "hole_barrier_ev": 2.266, "percent_with_a_gap": 100.0}, "partly_crystallised": false, "strongest_bragg_peak_of_the_cations": 0.227, "closest_pair_across_without_hydrogen": {"atoms": "S–O", "angstrom": 2.98}, "hydrogens_on_no_anion": 0, "oxygens_with_two_or_more_hydrogens": 0, "quench_ps": 13.8, "structure_from_learned_potential": {"lattice_angstrom": [[11.0, 0.0, 0.0], [-5.5, 9.526, 0.0], [0.0, 0.0, 25.557]], "sites_fractional": [["Mo", 0.1604, 0.6693, 0.0534], ["S", 0.8279, 0.336, 0.9921], ["S", 0.8274, 0.3369, 0.1136], ["Mo", 0.3273, 0.0026, 0.0531], ["S", 0.9943, 0.6694, 0.9921], ["S", 0.9932, 0.6696, 0.1136], ["Mo", 0.1609, 0.1698, 0.0526], ["S", 0.8268, 0.8367, 0.992], ["S", 0.8281, 0.8369, 0.1137], ["Mo", 0.3273, 0.5028, 0.053], ["S", 0.9946, 0.1709, 0.9925], ["S", 0.995, 0.1703, 0.1138], ["Mo", 0.4944, 0.8373, 0.0534], ["S", 0.161, 0.5032, 0.9923], ["S", 0.1611, 0.5031, 0.114], ["Mo", 0.4943, 0.3366, 0.0526], ["S", 0.1611, 0.003, 0.9919], ["S", 0.1608, 0.0029, 0.1133], ["Mo", 0.6609, 0.67, 0.0531], ["S", 0.3279, 0.3372, 0.9917], ["S", 0.3273, 0.3356, 0.1133], ["Mo", 0.8281, 0.0037, 0.0531], ["S", 0.4942, 0.671, 0.9927], ["S", 0.4942, 0.6704, 0.1136], ["Mo", 0.6613, 0.1695, 0.053], ["S", 0.3268, 0.836, 0.9931], ["S", 0.3271, 0.8367, 0.1143], ["Mo", 0.8272, 0.5027, 0.0526], ["S", 0.4941, 0.1688, 0.9922], ["S", 0.4944, 0.1704, 0.1136], ["Mo", 0.9939, 0.8363, 0.0527], ["S", 0.6608, 0.5048, 0.9922], ["S", 0.6611, 0.5028, 0.1135], ["Mo", 0.9946, 0.3367, 0.0533], ["S", 0.6612, 0.003, 0.9924], ["S", 0.6618, 0.0041, 0.114], ["O", 0.2296, 0.7885, 0.7095], ["O", 0.8077, 0.9419, 0.6631], ["O", 0.3004, 0.5524, 0.3132], ["Nb", 0.1032, 0.3935, 0.3184], ["O", 0.7339, 0.5374, 0.4923], ["Hf", 0.2098, 0.3909, 0.6582], ["O", 0.4398, 0.8457, 0.7833], ["O", 0.2358, 0.9939, 0.5228], ["O", 0.5423, 0.7075, 0.2917], ["O", 0.5544, 0.6122, 0.8779], ["Hf", 0.9276, 0.5824, 0.3688], ["O", 0.4846, 0.4954, 0.2166], ["O", 0.5523, 0.5038, 0.355], ["O", 0.6688, 0.6238, 0.6817], ["O", 0.4804, 0.2959, 0.4144], ["O", 0.6318, 0.0277, 0.7103], ["Nb", 0.4118, 0.9265, 0.7267], ["Nb", 0.8976, 0.9956, 0.8279], ["Nb", 0.6566, 0.972, 0.6466], ["O", 0.2975, 0.5578, 0.8325], ["O", 0.3596, 0.6961, 0.4232], ["O", 0.6388, 0.4423, 0.7628], ["O", 0.0364, 0.9962, 0.5676], ["Hf", 0.0762, 0.6583, 0.659], ["O", 0.6581, 0.5081, 0.5861], ["O", 0.3352, 0.8511, 0.3265], ["Hf", 0.8075, 0.4014, 0.4789], ["Nb", 0.7842, 0.6432, 0.738], ["Nb", 0.0832, 0.1054, 0.2931], ["O", 0.1779, 0.0179, 0.3212], ["Nb", 0.8253, 0.6719, 0.5533], ["Hf", 0.4088, 0.1398, 0.4729], ["O", 0.8815, 0.7419, 0.3738], ["O", 0.0043, 0.1029, 0.7659], ["Nb", 0.6386, 0.0675, 0.4019], ["O", 0.0334, 0.5169, 0.3218], ["Hf", 0.5631, 0.6144, 0.6166], ["O", 0.8271, 0.1668, 0.4042], ["O", 0.3261, 0.1437, 0.6136], ["O", 0.9396, 0.0163, 0.4426], ["O", 0.5651, 0.2937, 0.6632], ["O", 0.3898, 0.3455, 0.8058], ["O", 0.381, 0.4236, 0.6084], ["O", 0.9338, 0.1253, 0.8731], ["O", 0.6514, 0.7284, 0.4371], ["Hf", 0.5839, 0.4764, 0.84], ["Nb", 0.1789, 0.9751, 0.6021], ["Hf", 0.242, 0.9241, 0.3756], ["Hf", 0.8143, 0.8722, 0.3902], ["O", 0.4312, 0.6333, 0.5561], ["O", 0.1431, 0.2039, 0.4962], ["O", 0.8756, 0.2428, 0.5043], ["O", 0.2007, 0.4756, 0.7257], ["O", 0.4913, 0.1095, 0.5441], ["O", 0.9782, 0.4521, 0.6463], ["Hf", 0.5353, 0.2914, 0.588], ["O", 0.9483, 0.7952, 0.4958], ["O", 0.3124, 0.7509, 0.5178], ["O", 0.7753, 0.1402, 0.6025], ["Hf", 0.9372, 0.3519, 0.5814], ["O", 0.0957, 0.9512, 0.6716], ["O", 0.613, 0.3549, 0.8874], ["Nb", 0.3268, 0.4733, 0.7768], ["Hf", 0.1533, 0.6154, 0.4691], ["Nb", 0.0728, 0.9915, 0.4929], ["O", 0.8754, 0.8391, 0.7475], ["O", 0.9291, 0.6257, 0.7132], ["O", 0.5697, 0.9044, 0.5645], ["Hf", 0.5845, 0.5124, 0.4362], ["Hf", 0.422, 0.7469, 0.3477], ["Nb", 0.3702, 0.7722, 0.5952], ["O", 0.7714, 0.4683, 0.312], ["O", 0.741, 0.4518, 0.4067], ["O", 0.0595, 0.1915, 0.6665], ["O", 0.6258, 0.9037, 0.3672], ["Hf", 0.6623, 0.0981, 0.5308], ["O", 0.0591, 0.0484, 0.2232], ["O", 0.1669, 0.444, 0.4798], ["O", 0.2401, 0.3011, 0.2978], ["O", 0.9709, 0.4718, 0.4271], ["O", 0.1019, 0.3159, 0.3816], ["O", 0.9894, 0.5258, 0.5266], ["O", 0.4481, 0.9355, 0.6443], ["O", 0.2071, 0.0391, 0.4328], ["Hf", 0.4684, 0.287, 0.7281], ["O", 0.7243, 0.7589, 0.5671], ["O", 0.4024, 0.0849, 0.7465], ["O", 0.4852, 0.3088, 0.2832], ["O", 0.947, 0.6994, 0.607], ["O", 0.9131, 0.9956, 0.3278], ["O", 0.4628, 0.8376, 0.8966], ["Hf", 0.2956, 0.3958, 0.5312], ["O", 0.9956, 0.2423, 0.2772], ["O", 0.9687, 0.8825, 0.8606], ["O", 0.6184, 0.9571, 0.4683], ["O", 0.4232, 0.3028, 0.5206], ["O", 0.5263, 0.7635, 0.647], ["Hf", 0.4958, 0.7414, 0.4857], ["O", 0.2096, 0.8137, 0.6025], ["O", 0.1201, 0.7337, 0.4076], ["Hf", 0.4335, 0.4774, 0.2899], ["O", 0.7323, 0.3233, 0.556], ["O", 0.4334, 0.5216, 0.4731], ["O", 0.1241, 0.3594, 0.5803], ["O", 0.5078, 0.6181, 0.7707], ["O", 0.337, 0.3503, 0.7059], ["O", 0.638, 0.2032, 0.4613], ["O", 0.2469, 0.6112, 0.632], ["O", 0.4209, 0.0034, 0.4176], ["O", 0.7048, 0.8893, 0.8246], ["Nb", 0.6094, 0.3453, 0.3454], ["Nb", 0.9785, 0.0164, 0.7], ["O", 0.6123, 0.1765, 0.3471], ["Hf", 0.0139, 0.2443, 0.451], ["O", 0.7886, 0.6331, 0.8193], ["Hf", 0.5018, 0.7409, 0.8397], ["H", 0.5095, 0.2968, 0.248], ["H", 0.0241, 0.0852, 0.1963], ["H", 0.5037, 0.5713, 0.1931], ["H", 0.639, 0.7689, 0.2828], ["H", 0.6589, 0.301, 0.8832], ["H", 0.8517, 0.718, 0.8393], ["H", 0.0091, 0.9026, 0.8951], ["H", 0.4336, 0.9045, 0.889]]}, "structure_after_r2scan": {"lattice_angstrom": [[11.0, 0.0, 0.0], [-5.5, 9.526, 0.0], [0.0, 0.0, 25.557]], "sites_fractional": [["Mo", 0.1517, 0.6718, 0.0537], ["S", 0.8189, 0.3383, 0.9922], ["S", 0.8185, 0.3391, 0.1146], ["Mo", 0.3186, 0.0051, 0.0534], ["S", 0.9855, 0.6717, 0.992], ["S", 0.9847, 0.672, 0.1144], ["Mo", 0.152, 0.1717, 0.0529], ["S", 0.8177, 0.8386, 0.9921], ["S", 0.819, 0.8387, 0.1145], ["Mo", 0.3182, 0.5048, 0.0535], ["S", 0.9849, 0.1724, 0.9926], ["S", 0.9858, 0.1713, 0.1147], ["Mo", 0.4852, 0.8392, 0.0537], ["S", 0.1517, 0.5051, 0.9924], ["S", 0.1522, 0.5053, 0.1148], ["Mo", 0.4854, 0.3389, 0.0531], ["S", 0.1519, 0.0048, 0.9917], ["S", 0.1521, 0.0047, 0.1136], ["Mo", 0.6519, 0.6721, 0.0536], ["S", 0.3188, 0.3391, 0.9917], ["S", 0.3177, 0.337, 0.114], ["Mo", 0.8184, 0.0053, 0.0536], ["S", 0.485, 0.6726, 0.9928], ["S", 0.4849, 0.6721, 0.1144], ["Mo", 0.6522, 0.172, 0.0536], ["S", 0.3181, 0.8383, 0.9929], ["S", 0.3182, 0.8389, 0.1149], ["Mo", 0.8185, 0.5053, 0.0531], ["S", 0.4852, 0.1714, 0.9924], ["S", 0.4853, 0.1725, 0.1145], ["Mo", 0.9849, 0.8383, 0.0531], ["S", 0.6521, 0.5068, 0.9924], ["S", 0.6526, 0.5048, 0.1142], ["Mo", 0.9854, 0.3387, 0.0538], ["S", 0.6518, 0.0052, 0.9924], ["S", 0.6522, 0.0058, 0.1148], ["O", 0.2321, 0.7864, 0.7086], ["O", 0.8091, 0.9414, 0.6635], ["O", 0.3044, 0.552, 0.3141], ["Nb", 0.1064, 0.3923, 0.3178], ["O", 0.7362, 0.5362, 0.4923], ["Hf", 0.2117, 0.3877, 0.6582], ["O", 0.4428, 0.8411, 0.7811], ["O", 0.2375, 0.9927, 0.5231], ["O", 0.5483, 0.7071, 0.2932], ["O", 0.56, 0.6135, 0.8774], ["Hf", 0.9303, 0.582, 0.3685], ["O", 0.4827, 0.4964, 0.2161], ["O", 0.5547, 0.5026, 0.3549], ["O", 0.6699, 0.6219, 0.6813], ["O", 0.4847, 0.2961, 0.4145], ["O", 0.6331, 0.0286, 0.7098], ["Nb", 0.4143, 0.9258, 0.7264], ["Nb", 0.9019, 0.9945, 0.8292], ["Nb", 0.6586, 0.9717, 0.6464], ["O", 0.303, 0.556, 0.831], ["O", 0.3619, 0.6949, 0.4225], ["O", 0.6442, 0.4405, 0.7623], ["O", 0.0368, 0.9936, 0.5675], ["Hf", 0.0785, 0.6571, 0.6593], ["O", 0.6608, 0.5087, 0.5856], ["O", 0.339, 0.852, 0.3268], ["Hf", 0.8099, 0.4004, 0.4788], ["Nb", 0.7852, 0.6403, 0.7377], ["Nb", 0.0845, 0.1044, 0.2921], ["O", 0.1793, 0.0187, 0.3217], ["Nb", 0.8279, 0.6727, 0.5527], ["Hf", 0.4113, 0.14, 0.4733], ["O", 0.8835, 0.7418, 0.3735], ["O", 0.0087, 0.1009, 0.7668], ["Nb", 0.6395, 0.0678, 0.4017], ["O", 0.038, 0.5164, 0.3224], ["Hf", 0.5666, 0.6154, 0.6165], ["O", 0.8283, 0.1682, 0.4046], ["O", 0.3269, 0.1457, 0.6127], ["O", 0.9426, 0.0164, 0.4422], ["O", 0.5657, 0.2932, 0.6633], ["O", 0.3972, 0.3466, 0.8046], ["O", 0.3851, 0.4238, 0.6078], ["O", 0.9377, 0.123, 0.8745], ["O", 0.6534, 0.728, 0.4362], ["Hf", 0.5905, 0.4785, 0.84], ["Nb", 0.1815, 0.9754, 0.6022], ["Hf", 0.2451, 0.9249, 0.3755], ["Hf", 0.817, 0.8727, 0.3895], ["O", 0.4343, 0.634, 0.5555], ["O", 0.1457, 0.2033, 0.4963], ["O", 0.8786, 0.2426, 0.504], ["O", 0.2096, 0.4799, 0.7243], ["O", 0.4937, 0.1092, 0.5442], ["O", 0.9862, 0.4508, 0.6463], ["Hf", 0.5384, 0.293, 0.5882], ["O", 0.9489, 0.7949, 0.4946], ["O", 0.315, 0.7504, 0.5172], ["O", 0.778, 0.1402, 0.6022], ["Hf", 0.9398, 0.3505, 0.5815], ["O", 0.097, 0.9492, 0.6712], ["O", 0.6169, 0.3583, 0.8881], ["Nb", 0.335, 0.4748, 0.7754], ["Hf", 0.1555, 0.6152, 0.4687], ["Nb", 0.0749, 0.9919, 0.4931], ["O", 0.8772, 0.8365, 0.7467], ["O", 0.9303, 0.6232, 0.7124], ["O", 0.5727, 0.9048, 0.5651], ["Hf", 0.5884, 0.5134, 0.436], ["Hf", 0.4246, 0.7467, 0.3474], ["Nb", 0.3721, 0.7717, 0.5949], ["O", 0.7746, 0.4659, 0.3122], ["O", 0.7437, 0.4519, 0.4065], ["O", 0.0604, 0.1896, 0.6672], ["O", 0.6275, 0.9046, 0.3673], ["Hf", 0.6646, 0.0976, 0.5308], ["O", 0.0574, 0.0427, 0.223], ["O", 0.1698, 0.4438, 0.4792], ["O", 0.2411, 0.301, 0.2966], ["O", 0.9732, 0.4729, 0.4269], ["O", 0.1032, 0.3144, 0.3812], ["O", 0.9923, 0.5245, 0.5264], ["O", 0.4499, 0.9359, 0.6438], ["O", 0.2103, 0.0388, 0.4331], ["Hf", 0.4709, 0.2856, 0.7293], ["O", 0.7274, 0.7601, 0.567], ["O", 0.4042, 0.0836, 0.7469], ["O", 0.486, 0.3083, 0.2837], ["O", 0.9495, 0.698, 0.6064], ["O", 0.915, 0.9959, 0.3277], ["O", 0.4642, 0.8354, 0.8952], ["Hf", 0.2988, 0.3964, 0.5311], ["O", 0.997, 0.2398, 0.2773], ["O", 0.9699, 0.8773, 0.8603], ["O", 0.6201, 0.9563, 0.4684], ["O", 0.4257, 0.3028, 0.5202], ["O", 0.5276, 0.763, 0.6469], ["Hf", 0.4979, 0.7407, 0.4849], ["O", 0.2115, 0.8135, 0.602], ["O", 0.1228, 0.7349, 0.4074], ["Hf", 0.4362, 0.4778, 0.2894], ["O", 0.7351, 0.3232, 0.5558], ["O", 0.4372, 0.5216, 0.473], ["O", 0.1269, 0.3578, 0.5798], ["O", 0.518, 0.6191, 0.77], ["O", 0.3405, 0.3484, 0.7053], ["O", 0.6403, 0.2025, 0.4616], ["O", 0.2514, 0.6103, 0.6309], ["O", 0.4233, 0.0033, 0.4181], ["O", 0.7092, 0.8905, 0.8239], ["Nb", 0.6113, 0.3451, 0.3455], ["Nb", 0.9796, 0.0136, 0.701], ["O", 0.6111, 0.1744, 0.3469], ["Hf", 0.0166, 0.2439, 0.4511], ["O", 0.7938, 0.6329, 0.8186], ["Hf", 0.5075, 0.7414, 0.8396], ["H", 0.5027, 0.2862, 0.2488], ["H", 0.0229, 0.0792, 0.1956], ["H", 0.5011, 0.5684, 0.1907], ["H", 0.6394, 0.7721, 0.2794], ["H", 0.6736, 0.3154, 0.8923], ["H", 0.8584, 0.7191, 0.8383], ["H", 0.0097, 0.8935, 0.8949], ["H", 0.4264, 0.897, 0.8935]]}, "definitions": "The barrier for holes is the channel's valence edge less the insulator's, and that for electrons is the insulator's conduction edge less the channel's. By our own rule, the glass's valence edge passes over one filled level for every 20 anions, which in oxides usually puts it 0.2 to 0.7 eV under the highest, and with nitrogen can put it further. Its conduction edge passes over up to as many empty levels that are spread over fewer than ten atoms.", "run_times": ["r²SCAN and HSE06 on the channel in our DFT code, 2 runs (3 to 12 atoms): 8 to 30 s each on 16 vCPUs (AMD EPYC, Intel Xeon).", "melt, quench and vibrations of the glass with PET-MAD, 6 runs (96 atoms): 1,964 to 2,461 s each on 4 vCPUs (AMD EPYC).", "r²SCAN relaxation of the glass in our DFT code, 6 runs (96 atoms): 124 to 821 s each on 16 vCPUs (AMD EPYC).", "levels of the glass in our DFT code, once with HSE06 and twice with dielectric-dependent PBE0, 6 runs (96 atoms): 454 to 756 s each on 16 vCPUs (AMD EPYC, Intel Xeon).", "melt and quench of the film with PET-MAD, 16 runs (124 atoms): 992 to 2,353 s each on 4 vCPUs (AMD EPYC, Intel Xeon).", "relaxation of the sheet on the film with PET-MAD and D3, 16 runs (160 atoms): 532 to 794 s each on 4 vCPUs (AMD EPYC).", "r²SCAN+rVV10 relaxation of the stack in our DFT code, 16 runs (160 atoms): 77 to 261 s each on 16 vCPUs (AMD EPYC, Intel Xeon)."]}